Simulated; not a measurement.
{"formula": "C5H2Cl2N4", "space_group": "P2_12_12_1", "property": "effective masses", "method": {"name": "r²SCAN+rVV10 without spin–orbit coupling or phonons, as the bare bands' conductivity masses, averaged over each edge's carriers at 300 K", "program": "The DFT code and BoltzTraP2 26.3.1"}, "notes": ["A carrier's mass is the harmonic mean over directions.", "The distance to the next band is the least at one k-point, among the states within 0.1 eV of the edge.", "Values are capped at 50 mₑ. A heavier mass is only rough, and the interpolation's noise can make it far too light.", "Coordinates of k are in the reciprocal axes of the conventional cell.", "The remaining notes are on the crystal's structure and ground state.", "In a crystal of molecules, the gap in r²SCAN+rVV10 was typically 35 to 45% narrower than by G₀W₀ in our tests."], "structure": {"cell": {"a": 5.491, "b": 9.544, "c": 13.006}, "sites": [["C", "4a", 0.0275, 0.0062, 0.0853], ["C", "4a", 0.017, 0.2722, 0.3921], ["C", "4a", 0.0428, 0.1832, 0.7628], ["C", "4a", 0.2137, 0.559, 0.8194], ["C", "4a", 0.2228, 0.2991, 0.3342], ["H", "4a", 0.0895, 0.886, 0.7734], ["H", "4a", 0.1932, 0.2176, 0.81], ["N", "4a", 0.0127, 0.551, 0.758], ["N", "4a", 0.1072, 0.8767, 0.0667], ["N", "4a", 0.109, 0.7769, 0.7809], ["N", "4a", 0.1607, 0.5477, 0.3596], ["Cl", "4a", 0.0872, 0.6041, 0.0911], ["Cl", "4a", 0.2002, 0.1398, 0.0311]], "relaxed_in": "r²SCAN+rVV10", "starting_structure": "a measured one from the Crystallography Open Database"}, "values": {"electron_mass_mₑ": 3.5, "electron_masses_by_direction_mₑ": {"along a": 1.5, "along b": 5.3, "along c": "over 50"}, "electron_density_of_states_mass_mₑ": 6.0, "effective_density_of_conduction_states_at_300_K_per_cm3": 3.7e+20, "conduction_bottom_at": "zone-boundary point k = (0.5, 0, 0)", "distance_to_the_next_conduction_band_eV": 0.0, "hole_mass_mₑ": 6.2, "hole_masses_by_direction_mₑ": {"along b": 2.6, "along c": 12, "along a": 38}, "hole_density_of_states_mass_mₑ": 9.6, "effective_density_of_valence_states_at_300_K_per_cm3": 7.4e+20, "valence_top_at": "Γ", "distance_to_the_next_valence_band_eV": 0.0}, "ground_state": {"method": "r²SCAN+rVV10", "program": "dft", "energy_above_hull_meV_per_atom": 179, "magnetic_order": "none"}, "notes_on_the_results": {"notes": ["Electrons, whose edge lies at the zone-boundary point k = (0.5, 0, 0): 1.50 mₑ along a, 5.31 along b and 100 along c, with a harmonic mean of 3.48. Their density-of-states mass, with all bands and valleys, is 5.96 mₑ. Two bands meet at the edge, to within 5 meV."], "on_the_method": {"known_error": "We have no test on crystals of molecules or on bands as narrow as its electrons' and holes', whose masses depend strongly on the functional, and whose real carriers often hop as small polarons."}}, "run_times": {"this_property": ["r²SCAN+rVV10 single point with band energies, 6 runs (52 atoms, 16 k-points): from 17 s (bands at 1 k-point) to 3.0 min (bands at 320 k-points) on 16 vCPUs (Intel Xeon), summing to 9.9 min.", "BoltzTraP2, band interpolation and Boltzmann transport (52 atoms, 8 bands, 286 irreducible k-points): 4 s on 4 vCPUs (AMD EPYC).", "Together these used 2.7 vCPU-hours."]}}